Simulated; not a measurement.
{"subject": "A step of wet etching: the Si–C bond of Si(CH₂SiH₃)(OH)₂–CH₂SiH₃, attacked in water by water, with 3 further water molecules", "context": "The cluster is a free molecule that stands for one site of SiC or SiCO, with no lattice to hold it. The etchant is met in rinses and every aqueous bath. Clusters and etchants are crossed systematically, so this needn't be a workable etch, and one step's rate isn't a film's etch rate.", "cluster_smiles": "O[Si:1](O)(C[SiH3])[CH2:2][SiH3]", "etchant_smiles": "[OH2:3]", "numbered_atoms": "1 is the centre, 2 leaves it, and 3 or an atom like it attacks. Protons on N, O, S and halogens are free to move, so the names are of the starting forms.", "total_charge": 0, "method": {"search": "A learned potential (OrbMol-v2), with a correction for the solvent that we fitted to DFT, searched at random for the complexes, intermediates and saddles, with protons passing directly or by way of the other molecules. It kept only paths on which the named etchant breaks the named bond, though a water may bind the centre too, and which leave the cluster's other bonds whole. So an attack by another of the molecules, on another bond or on a capping group may be faster. Most of that search ran on a quicker network that we taught to copy the potential, which then refined the lowest. All structures are closed shells, so no path by way of radicals, or of the solid's own electrons and holes, was searched.", "structures_and_vibrations": "B3LYP-D4 in PySCF, in a C-PCM continuum of water with SMD's radii (but at least 2 Å for metals), then converged the lowest candidates, followed each saddle downhill to both its ends by relaxations in short steps, and gave the vibrations, by differences of its forces. Its basis is def2-SVP on H to F, and def2-TZVP on heavier atoms without the main groups' f functions, with diffuse functions on N, chalcogens and halogens. Every structure, vibration and energy here is from DFT or beyond. ", "energies": "Final energies are single points by PySCF, in the def2-TZVPD basis with density fitting, in SMD's continuum of water at 25 °C, with SMD18's radii for Br and I and at least 2 Å for each metal. Elements past Kr have def2's scalar-relativistic core potentials, and there is no other relativity, no spin–orbit coupling and no counterpoise correction. The second continuum is C-PCM, with 1.2 times the van der Waals radii (1.32 Å for H, and at least 2.4 Å for metals) and no surface tensions. The values in a vacuum are on the same structures. There most ions with two or more negative charges don't bind their last electrons, which only the basis holds in. CCSD(T) is a composite estimate of its basis limit in a vacuum, with ωB97M-V's solvation energy added: Hartree–Fock in quadruple zeta, MP2's correlation extrapolated from triple and quadruple zeta (both by PySCF), and Psi4's DLPNO-CCSD(T) less its local MP2 in triple zeta, with its normal cut-offs, but for a tight one on pairs and looser ones on triples. The bases are jun-cc-pV(n+d)Z for H, B to F and Al to Cl, cc-pwCVnZ for the d block, and aug-cc-pwCVnZ less its highest diffuse shell for the heavier p block, with core potentials from Cu on. The d block's outer cores and the heavier p block's d shells are correlated, and other cores are frozen. On 14 small reactions of ours, the local approximation was 0.014 eV (0.6% of their mean size) from canonical CCSD(T) on average, and at most 0.04 eV (3%), and bound every complex a little too weakly.", "charges_and_bond_orders": "Charges, Wiberg's bond orders (both in intrinsic atomic orbitals) and frontier levels are ωB97M-V's in SMD. Atoms are numbered by their lines in that point's own structure, and angles are in degrees.", "free_energies": "A free energy adds to each method's energy the zero-point and thermal terms of a rigid rotor and harmonic oscillator, with Grimme's free-rotor entropy for soft modes, at 1 mol/L. Each state is the lowest arrangement that was found for it, with no symmetry number or entropy of conformers, so values are for one bond. Changes of conformer and of hydrogen bonds, the moves of protons away from an intermediate's centre or within the reactants' and products' complexes, and a metal's uptake of water are all taken to be fast.", "barriers_and_rates": "The barrier is the largest rise in free energy along the path, from the separate reactants, their complex, or any intermediate that is reached before that rise's top. B3LYP-D4, with estimated thermal terms, judges which minima off the path are so reached. But where such a minimum seemed deep enough to raise the barrier, and its way in lay within about 30 kJ/mol of that top, ωB97M-V at 25 °C settles it for all methods. Every method's barrier is along the path that is lowest by ωB97M-V, which needn't be its own lowest. Rates are Eyring's, with no tunnelling or recrossing. The continuum is that of pure water at 25 °C at every temperature, which is a rough stand-in for a hot or concentrated bath, and its own entropy is counted in the energy. Bringing molecules together costs a gas's entropy here, so a barrier from the separate reactants probably grows too fast with temperature, by roughly 15 kJ/mol in 100 K, and these rates give no reliable activation energy."}, "known_errors": "These calculations missed their check against measurements, in every method. On 31 measured rates of molecules in water, ωB97M-V's barriers are 13 kJ/mol (17%) off on average, which is over a hundredfold in rate. It orders 49 of 53 clearly different pairs of molecules' rates rightly, but its differences are about as far off as the measured ones are large. Against 19 etch rates of Si, Ge and their compounds, each taken as one site's barrier, it's 27 kJ/mol (30%) off, and orders only 16 of 21 clear pairs rightly, so it doesn't predict selectivities. Its 22 activation energies are 30 kJ/mol (51%) too low on average. No molecule tested an oxidation, fluoride's attack on Si, or any bond of Si or Ge but Si–O, and nothing tested HfO₂, ZrO₂, a low-k film or any III–V compound but AlN. In our own tests, three new searches in place of the one, with an earlier and less thorough way of following them up, moved 102 barriers by 4 kJ/mol (6%) on average, 13 of them by over 10, and by at most 26. Converging and vibrating the structures again in a triple-zeta basis on every atom moved 21 smaller cases' barriers by 1.2 kJ/mol (1.4%) on average, and by at most 4. The forces leave out the grid's response. Adding it, on a finer grid, moved 34 structures' free energies by 0.3 kJ/mol on average (0.4% of a typical barrier), and by at most 3.", "separate_reactants": {"about": "The zero of every level is the cluster alone at 1 mol/L, and the etchant together with its waters at 13.8 mol/L, which is pure water's 55.3 shared among such clusters, each in the continuum.", "cluster": {"centre": "Si2", "centre's_charge": 1.73, "centre's_neighbours": [{"atoms": "Si2–C6", "group": "CH₂(Si), which leaves", "length_ang": 1.855, "bond_order": 0.8, "charge": -1.12}, {"atoms": "Si2–O1", "group": "OH", "length_ang": 1.662, "bond_order": 0.74, "charge": -0.91, "hydrogen_bonds_accepted": 0, "angle_from_the_leaving_atom": 105}, {"atoms": "Si2–O3", "group": "OH", "length_ang": 1.662, "bond_order": 0.75, "charge": -0.91, "hydrogen_bonds_accepted": 0, "angle_from_the_leaving_atom": 111}, {"atoms": "Si2–C4", "group": "CH₂(Si)", "length_ang": 1.855, "bond_order": 0.79, "charge": -1.13, "angle_from_the_leaving_atom": 114}], "highest_filled_eV": -10.302, "lowest_empty_eV": 0.844}, "etchant_with_its_waters": {"molecules": "4 H₂O", "highest_filled_eV": -11.552}}, "mechanism": "direct: no adduct of the new group was found to lie on the path", "lowest_path_found": [{"point": "the reactants' complex", "molecules": "Si₃C₂H₁₂O₂ + 4 H₂O", "free_energy_at_25_C_kJ_per_mol": {"ωB97M-V": 10.1, "PBE0-D3(BJ)": 5.2, "r²SCAN-D4": 5.4, "LC-ωPBE-D3(BJ)": 9.2, "CCSD(T)": 12.8, "ωB97M-V in C-PCM": 7.8}, "energy_without_thermal_terms_by_ωB97M-V_kJ_per_mol": -37.8, "centre": "Si2", "centre's_charge": 1.7, "centre's_neighbours": [{"atoms": "Si2–C6", "group": "CH₂(Si), which leaves", "length_ang": 1.856, "bond_order": 0.8, "charge": -1.11}, {"atoms": "Si2–O1", "group": "OH", "length_ang": 1.663, "bond_order": 0.74, "charge": -0.89, "hydrogen_bonds_accepted": 1, "angle_from_the_leaving_atom": 111}, {"atoms": "Si2–O3", "group": "OH", "length_ang": 1.663, "bond_order": 0.74, "charge": -0.89, "hydrogen_bonds_accepted": 1, "angle_from_the_leaving_atom": 106}, {"atoms": "Si2–C4", "group": "CH₂(Si)", "length_ang": 1.856, "bond_order": 0.8, "charge": -1.11, "angle_from_the_leaving_atom": 114}]}, {"point": "saddle 1", "what": "Between the two ends of its descents, Si2–O8 forms, Si2–C6 breaks, H13 moves from O3 to C6, H25 moves from O9 to O10, H26 moves from O8 to O9 and H28 moves from O10 to O3.", "unstable_mode_per_cm": "252i", "that_mode_mostly_changes": ["C6–H13", "Si2–C6"], "free_energy_at_25_C_kJ_per_mol": {"ωB97M-V": 189.2, "PBE0-D3(BJ)": 181.7, "r²SCAN-D4": 172.7, "LC-ωPBE-D3(BJ)": 199.6, "CCSD(T)": 199.4, "ωB97M-V in C-PCM": 193.8}, "energy_without_thermal_terms_by_ωB97M-V_kJ_per_mol": 136.8, "centre": "Si2", "centre's_charge": 1.78, "centre's_neighbours": [{"atoms": "Si2–C6", "group": "CH₂(Si), which leaves", "length_ang": 2.778, "bond_order": 0.17, "charge": -1.22}, {"atoms": "Si2–O1", "group": "OH", "length_ang": 1.671, "bond_order": 0.71, "charge": -0.86, "hydrogen_bonds_accepted": 1, "angle_from_the_leaving_atom": 82}, {"atoms": "Si2–O3", "group": "OH", "length_ang": 1.665, "bond_order": 0.71, "charge": -0.89, "hydrogen_bonds_accepted": 1, "angle_from_the_leaving_atom": 73}, {"atoms": "Si2–C4", "group": "CH₂(Si)", "length_ang": 1.855, "bond_order": 0.79, "charge": -1.11, "angle_from_the_leaving_atom": 85}, {"atoms": "Si2–O8", "group": "OH", "length_ang": 1.704, "bond_order": 0.65, "charge": -0.86, "hydrogen_bonds_accepted": 1, "angle_from_the_leaving_atom": 169}], "other_changing_bonds": [{"atoms": "C6–H13", "length_ang": 1.934, "bond_order": 0.1}, {"atoms": "O9–H25", "length_ang": 1.033, "bond_order": 0.64}, {"atoms": "O9–H26", "length_ang": 1.023, "bond_order": 0.66}, {"atoms": "O10–H25", "length_ang": 1.533, "bond_order": 0.19}]}, {"point": "the products' complex", "molecules": "Si₂CH₈O₃ + SiCH₆ + 3 H₂O", "free_energy_at_25_C_kJ_per_mol": {"ωB97M-V": -69.8, "PBE0-D3(BJ)": -64.5, "r²SCAN-D4": -74.5, "LC-ωPBE-D3(BJ)": -63.3, "CCSD(T)": -66.5, "ωB97M-V in C-PCM": -72.1}, "energy_without_thermal_terms_by_ωB97M-V_kJ_per_mol": -115.3, "centre": "Si2", "centre's_charge": 1.82, "centre's_neighbours": [{"atoms": "Si2–C6", "group": "CH₃(Si), which leaves", "length_ang": 4.486, "bond_order": 0, "charge": -0.88}, {"atoms": "Si2–O1", "group": "OH", "length_ang": 1.642, "bond_order": 0.77, "charge": -0.92, "hydrogen_bonds_accepted": 0}, {"atoms": "Si2–O3", "group": "OH", "length_ang": 1.67, "bond_order": 0.7, "charge": -0.88, "hydrogen_bonds_accepted": 1}, {"atoms": "Si2–C4", "group": "CH₂(Si)", "length_ang": 1.845, "bond_order": 0.79, "charge": -1.13}, {"atoms": "Si2–O8", "group": "OH", "length_ang": 1.636, "bond_order": 0.78, "charge": -0.94, "hydrogen_bonds_accepted": 0}]}], "barrier": {"at_25_C_kJ_per_mol": {"ωB97M-V": 189.2, "PBE0-D3(BJ)": 181.7, "r²SCAN-D4": 172.7, "LC-ωPBE-D3(BJ)": 199.6, "CCSD(T)": 199.4, "ωB97M-V in C-PCM": 193.8}, "range_over_the_methods_kJ_per_mol": 26.9, "that_range_as_percent_of_ωB97M-V's_barrier": 14, "by_ωB97M-V_it_runs": "from the separate reactants to saddle 1", "its_parts_by_ωB97M-V_kJ_per_mol": {"energy_in_a_vacuum": 141.1, "the_continuum": -4.3, "zero_point_energy": 3.5, "thermal_enthalpy": -4.1, "minus_T_times_entropy": 53.0}, "the_same_rise_by_the_structures'_B3LYP-D4_kJ_per_mol": 197.6}, "rates": [{"celsius": 25, "barrier_by_ωB97M-V_kJ_per_mol": 189.2, "log10_of_the_rate_per_second_in_pure_water": {"ωB97M-V": -20.3, "PBE0-D3(BJ)": -19.0, "r²SCAN-D4": -17.5, "LC-ωPBE-D3(BJ)": -22.2, "CCSD(T)": -22.1, "ωB97M-V in C-PCM": -21.2}}, {"celsius": 80, "barrier_by_ωB97M-V_kJ_per_mol": 199.4, "log10_of_the_rate_per_second_in_pure_water": {"ωB97M-V": -16.6, "PBE0-D3(BJ)": -15.5, "r²SCAN-D4": -14.2, "LC-ωPBE-D3(BJ)": -18.2, "CCSD(T)": -18.1, "ωB97M-V in C-PCM": -17.3}}, {"celsius": 160, "barrier_by_ωB97M-V_kJ_per_mol": 214.5, "log10_of_the_rate_per_second_in_pure_water": {"ωB97M-V": -12.9, "PBE0-D3(BJ)": -12.0, "r²SCAN-D4": -10.9, "LC-ωPBE-D3(BJ)": -14.2, "CCSD(T)": -14.1, "ωB97M-V in C-PCM": -13.5}}], "another_path": {"mechanism": "associative: the centre takes a new group, and the bond breaks afterwards", "points": ["the reactants' complex", {"point": "saddle 2", "what": "Between the two ends of its descents, Si2–O8 forms, H24 moves from O8 to O11 and H30 moves from O11 to O9.", "unstable_mode_per_cm": "732i", "that_mode_mostly_changes": ["O11–H30", "O9–H30"], "free_energy_at_25_C_kJ_per_mol": {"ωB97M-V": 116.6, "PBE0-D3(BJ)": 109.1, "r²SCAN-D4": 100.4, "LC-ωPBE-D3(BJ)": 113.8, "CCSD(T)": 126.5, "ωB97M-V in C-PCM": 124.6}, "energy_without_thermal_terms_by_ωB97M-V_kJ_per_mol": 69.3, "note": "By ωB97M-V, with the thermal terms, it lies under a neighbouring minimum, and so is no barrier from that side.", "centre": "Si2", "centre's_charge": 1.67, "centre's_neighbours": [{"atoms": "Si2–C6", "group": "CH₂(Si), which leaves", "length_ang": 1.897, "bond_order": 0.75, "charge": -1.09}, {"atoms": "Si2–O1", "group": "OH", "length_ang": 1.726, "bond_order": 0.64, "charge": -0.85, "hydrogen_bonds_accepted": 1, "angle_from_the_leaving_atom": 122}, {"atoms": "Si2–O3", "group": "OH", "length_ang": 1.801, "bond_order": 0.54, "charge": -0.98, "hydrogen_bonds_accepted": 0, "angle_from_the_leaving_atom": 94}, {"atoms": "Si2–C4", "group": "CH₂(Si)", "length_ang": 1.896, "bond_order": 0.75, "charge": -1.09, "angle_from_the_leaving_atom": 118}, {"atoms": "Si2–O8", "group": "OH", "length_ang": 1.872, "bond_order": 0.45, "charge": -0.86, "hydrogen_bonds_accepted": 1, "angle_from_the_leaving_atom": 92}], "other_changing_bonds": [{"atoms": "O8–H24", "length_ang": 1.417, "bond_order": 0.26}, {"atoms": "O9–H30", "length_ang": 1.193, "bond_order": 0.44}, {"atoms": "O11–H24", "length_ang": 1.071, "bond_order": 0.58}, {"atoms": "O11–H30", "length_ang": 1.227, "bond_order": 0.41}]}, {"point": "intermediate 1", "what": "an adduct", "molecules": "Si₃C₂H₁₃O₃⁻ + H₃O⁺ + 2 H₂O", "free_energy_at_25_C_kJ_per_mol": {"ωB97M-V": 122.1, "PBE0-D3(BJ)": 116.9, "r²SCAN-D4": 107.8, "LC-ωPBE-D3(BJ)": 123.1, "CCSD(T)": 130.9, "ωB97M-V in C-PCM": 131.7}, "energy_without_thermal_terms_by_ωB97M-V_kJ_per_mol": 58.3, "centre": "Si2", "centre's_charge": 1.67, "centre's_neighbours": [{"atoms": "Si2–C6", "group": "CH₂(Si), which leaves", "length_ang": 1.896, "bond_order": 0.75, "charge": -1.09}, {"atoms": "Si2–O1", "group": "OH", "length_ang": 1.797, "bond_order": 0.54, "charge": -0.98, "hydrogen_bonds_accepted": 0, "angle_from_the_leaving_atom": 94}, {"atoms": "Si2–O3", "group": "OH", "length_ang": 1.865, "bond_order": 0.46, "charge": -0.85, "hydrogen_bonds_accepted": 2, "angle_from_the_leaving_atom": 92}, {"atoms": "Si2–C4", "group": "CH₂(Si)", "length_ang": 1.896, "bond_order": 0.75, "charge": -1.09, "angle_from_the_leaving_atom": 117}, {"atoms": "Si2–O8", "group": "OH", "length_ang": 1.735, "bond_order": 0.62, "charge": -0.82, "hydrogen_bonds_accepted": 1, "angle_from_the_leaving_atom": 121}]}, {"point": "saddle 3", "what": "Between the two ends of its descents, Si2–C6 breaks, H30 moves from O11 to C6 and H31 moves from O10 to O11.", "unstable_mode_per_cm": "273i", "that_mode_mostly_changes": ["C6–H30", "Si2–C6"], "free_energy_at_25_C_kJ_per_mol": {"ωB97M-V": 189.7, "PBE0-D3(BJ)": 182.9, "r²SCAN-D4": 174.7, "LC-ωPBE-D3(BJ)": 199.7, "CCSD(T)": 199.9, "ωB97M-V in C-PCM": 194.4}, "energy_without_thermal_terms_by_ωB97M-V_kJ_per_mol": 137.3, "centre": "Si2", "centre's_charge": 1.78, "centre's_neighbours": [{"atoms": "Si2–C6", "group": "CH₂(Si), which leaves", "length_ang": 2.741, "bond_order": 0.19, "charge": -1.21}, {"atoms": "Si2–O1", "group": "OH", "length_ang": 1.694, "bond_order": 0.66, "charge": -0.88, "hydrogen_bonds_accepted": 1, "angle_from_the_leaving_atom": 168}, {"atoms": "Si2–O3", "group": "OH", "length_ang": 1.673, "bond_order": 0.71, "charge": -0.87, "hydrogen_bonds_accepted": 1, "angle_from_the_leaving_atom": 81}, {"atoms": "Si2–C4", "group": "CH₂(Si)", "length_ang": 1.855, "bond_order": 0.79, "charge": -1.11, "angle_from_the_leaving_atom": 86}, {"atoms": "Si2–O11", "group": "OH", "length_ang": 1.68, "bond_order": 0.68, "charge": -0.87, "hydrogen_bonds_accepted": 1, "angle_from_the_leaving_atom": 74}], "other_changing_bonds": [{"atoms": "C6–H30", "length_ang": 1.933, "bond_order": 0.1}, {"atoms": "O10–H31", "length_ang": 1.024, "bond_order": 0.66}]}, "the products' complex"], "barrier_at_25_C_kJ_per_mol": {"ωB97M-V": 189.7, "PBE0-D3(BJ)": 182.9, "r²SCAN-D4": 174.7, "LC-ωPBE-D3(BJ)": 199.7, "CCSD(T)": 199.9, "ωB97M-V in C-PCM": 194.4}}, "net_reaction": {"about": "That bond's reaction with the neutral reagent, between separate molecules in the continuum with no explicit water, each at 1 mol/L but for water, which is pure. Against eight measured equilibria, ωB97M-V's net reactions are 28 kJ/mol (109%) too favourable for the four in which HF replaces a borate's OH, and 6 (47%) off on average for the rest.", "smiles": "O + O[Si](O)(C[SiH3])C[SiH3] >> C[SiH3] + O[Si](O)(O)C[SiH3]", "free_energy_at_25_C_kJ_per_mol": {"ωB97M-V": -98.0, "PBE0-D3(BJ)": -90.9, "r²SCAN-D4": -101.5, "LC-ωPBE-D3(BJ)": -90.5, "CCSD(T)": -97.0, "ωB97M-V in C-PCM": -104.5}, "energy_without_thermal_terms_by_ωB97M-V_kJ_per_mol": -82.6}, "other_saddles_or_held_points": {"about": "These are the structures' own B3LYP-D4 energies, with no thermal terms, above the reactants' complex. None is on the paths above.", "list": [{"between": ["the products' complex", "an intermediate with the bond broken and nothing in its place"], "is_a_saddle": false, "energy_kJ_per_mol": 105.4, "changing_bonds_ang": ["Si–O 3.37"]}, {"between": ["the reactants' complex", "an intermediate with the bond broken and nothing in its place"], "is_a_saddle": true, "energy_kJ_per_mol": 199.6, "changing_bonds_ang": ["O–H 1.54", "Si–C 1.98", "C–H 1.42", "O–H 1.03", "O–H 1.52", "O–H 1.25", "O–H 1.03"]}]}, "starts_in_the_search": 7938, "series": ["Si(OH)–CH₂SiH₃, with OH or CH₂SiH₃ on the centre, in which what changes is the number of CH₂SiH₃ groups on the centre", "Si(CH₂SiH₃)(OH)₂–CH₂SiH₃ with each etchant"], "structures_ang": {"the separate cluster": ["O 1.042 0.688 -1.441", "Si 0.174 0.685 -0.023", "O -0.457 2.194 0.269", "C -1.299 -0.437 -0.143", "Si -2.677 0.090 -1.296", "C 1.397 0.197 1.283", "Si 2.292 -1.432 1.056", "H 0.579 0.899 -2.266", "H 0.158 2.925 0.436", "H -0.941 -1.431 -0.462", "H -1.728 -0.563 0.868", "H -3.661 -1.008 -1.486", "H -3.403 1.269 -0.760", "H -2.137 0.452 -2.635", "H 2.158 0.995 1.364", "H 0.865 0.164 2.250", "H 3.185 -1.392 -0.131", "H 1.329 -2.549 0.870", "H 3.127 -1.745 2.246"], "the reactants' complex": ["O -1.231 0.623 0.541", "Si 0.033 -0.355 0.084", "O 1.021 0.483 -0.960", "C 0.929 -0.784 1.652", "Si -0.074 -1.571 3.022", "C -0.571 -1.829 -0.868", "Si 0.725 -2.947 -1.626", "O -2.651 1.503 -1.589", "O 1.939 2.779 0.135", "O -0.281 2.923 1.752", "O -0.409 1.341 -3.168", "H -1.814 0.964 -0.190", "H 1.433 1.314 -0.598", "H 1.385 0.139 2.053", "H 1.760 -1.465 1.398", "H 0.800 -1.978 4.153", "H -0.784 -2.784 2.536", "H -1.091 -0.624 3.549", "H -1.202 -2.437 -0.196", "H -1.228 -1.471 -1.682", "H 1.699 -3.407 -0.601", "H 1.479 -2.242 -2.694", "H 0.098 -4.153 -2.229", "H -1.911 1.500 -2.248", "H -2.920 2.431 -1.513", "H 1.213 2.913 0.795", "H 2.742 2.653 0.663", "H -0.131 2.750 2.694", "H -0.699 2.099 1.404", "H 0.186 1.010 -2.453", "H -0.444 0.623 -3.817"], "saddle 1": ["O 1.399 0.293 -0.962", "Si 0.092 -0.655 -0.535", "O -0.736 -0.180 0.830", "C -0.837 -1.442 -1.934", "Si -2.509 -2.161 -1.485", "C -1.306 1.650 -1.204", "Si -1.067 3.267 -0.409", "O 0.924 -1.954 0.188", "O 2.376 -1.270 2.208", "O 0.427 -0.018 3.272", "O 3.526 0.516 0.778", "H 1.134 1.150 -1.333", "H -1.149 0.650 0.444", "H -0.219 -2.267 -2.335", "H -0.987 -0.717 -2.749", "H -3.455 -1.103 -1.049", "H -3.108 -2.858 -2.654", "H -2.381 -3.150 -0.382", "H -2.373 1.396 -1.342", "H -0.826 1.627 -2.200", "H -1.618 4.527 -1.036", "H -1.639 3.302 0.977", "H 0.392 3.577 -0.247", "H 1.362 -2.580 -0.408", "H 1.655 -0.782 2.765", "H 1.838 -1.666 1.432", "H 2.928 -0.533 1.748", "H -0.105 -0.042 2.432", "H -0.086 -0.519 3.925", "H 2.806 0.536 0.100", "H 3.541 1.405 1.166"], "the products' complex": ["O 0.295 0.325 0.862", "Si -0.772 -0.901 0.635", "O -0.900 -1.249 -0.994", "C -2.402 -0.403 1.342", "Si -2.397 0.328 3.068", "C 0.682 2.258 -2.199", "Si -0.969 2.740 -1.470", "O -0.245 -2.290 1.321", "O 1.536 -1.422 -2.359", "O 2.443 -2.513 1.537", "O 2.738 -0.378 -0.169", "H 1.210 0.206 0.509", "H 0.551 1.853 -3.215", "H -3.058 -1.292 1.344", "H -2.870 0.334 0.666", "H -1.707 1.643 3.085", "H -3.787 0.533 3.553", "H -1.705 -0.571 4.029", "H 1.349 3.133 -2.258", "H 1.169 1.490 -1.580", "H -0.829 3.274 -0.090", "H -1.623 3.790 -2.297", "H -1.898 1.578 -1.420", "H 0.734 -2.432 1.415", "H 1.757 -2.352 -2.518", "H 0.645 -1.439 -1.941", "H -1.400 -0.622 -1.539", "H 2.715 -1.780 0.936", "H 2.807 -3.318 1.139", "H 3.489 0.209 -0.343", "H 2.442 -0.733 -1.047"], "saddle 2": ["O 0.408 -0.959 -0.677", "Si 0.909 -0.088 0.725", "O 0.962 -1.696 1.535", "C 2.744 0.286 1.022", "Si 3.874 -0.411 -0.287", "C -0.343 0.641 1.950", "Si -2.135 0.325 1.552", "O 0.763 1.400 -0.402", "O -1.369 -0.371 -2.469", "O -3.701 -1.382 -1.606", "O -1.091 1.963 -1.957", "H 0.369 -1.906 -0.479", "H 1.263 -1.645 2.452", "H 3.064 -0.138 1.989", "H 2.925 1.374 1.061", "H 5.307 -0.126 0.008", "H 3.588 0.164 -1.629", "H 3.743 -1.889 -0.399", "H -0.221 1.735 2.025", "H -0.160 0.218 2.953", "H -2.407 -1.114 1.276", "H -2.582 1.090 0.358", "H -3.030 0.721 2.676", "H -0.308 1.776 -1.250", "H 1.082 2.203 0.032", "H -2.243 -0.744 -2.163", "H -0.677 -0.674 -1.790", "H -3.969 -2.179 -2.092", "H -3.583 -1.682 -0.689", "H -1.337 0.805 -2.274", "H -1.846 2.302 -1.449"], "intermediate 1": ["O -0.362 -0.004 -2.507", "Si -0.550 0.067 -0.722", "O -0.366 0.082 1.134", "C -1.768 -1.384 -0.658", "Si -1.012 -3.075 -0.866", "C -1.284 1.815 -0.732", "Si -0.067 3.199 -1.011", "O 1.165 -0.192 -0.687", "O 2.718 -0.391 1.247", "O 0.946 -1.839 2.427", "O 1.472 1.579 2.342", "H -1.197 0.114 -2.979", "H -1.226 0.225 1.553", "H -2.493 -1.270 -1.483", "H -2.340 -1.390 0.285", "H -0.074 -3.412 0.240", "H -2.051 -4.144 -0.880", "H -0.250 -3.193 -2.138", "H -1.822 2.032 0.206", "H -2.018 1.883 -1.555", "H 0.684 3.035 -2.284", "H -0.746 4.524 -1.073", "H 0.939 3.290 0.083", "H 1.541 -0.256 -1.577", "H 2.207 -1.100 1.773", "H 2.120 -0.319 0.373", "H 2.453 0.466 1.732", "H 0.331 -1.204 1.950", "H 0.784 -2.704 2.021", "H 0.692 1.133 1.894", "H 1.572 2.433 1.893"], "saddle 3": ["O -1.340 1.673 -0.182", "Si -0.624 0.233 0.351", "O -0.158 0.718 1.883", "C -1.994 -1.013 0.248", "Si -2.406 -1.615 -1.479", "C 1.013 -1.870 0.993", "Si 0.982 -3.429 0.054", "O 1.875 2.651 1.781", "O -0.058 3.728 -1.385", "O 2.019 2.390 -0.772", "O 0.607 0.225 -0.792", "H -2.155 1.940 0.267", "H 0.274 0.000 2.375", "H -2.909 -0.538 0.648", "H -1.774 -1.887 0.877", "H -1.209 -2.114 -2.200", "H -2.992 -0.512 -2.286", "H -3.401 -2.718 -1.424", "H 0.467 -2.007 1.946", "H 2.049 -1.567 1.242", "H 1.671 -4.651 0.614", "H 1.596 -3.289 -1.306", "H -0.418 -3.905 -0.180", "H 1.156 1.992 1.937", "H 2.636 2.329 2.290", "H -0.269 3.761 -2.331", "H -0.636 3.016 -1.003", "H 1.279 3.033 -1.098", "H 2.084 2.548 0.241", "H 1.075 -0.599 -0.462", "H 1.562 1.476 -0.846"]}, "run_times": ["search by a learned potential (OrbMol-v2) plus a model of solvation (31 atoms): 718 s on 32 vCPUs (Intel Xeon).", "convergence of saddles, with the descents to their ends, by B3LYP-D4 in C-PCM water, in PySCF, 5 runs (31 atoms): 440 to 1,276 s each on 8 vCPUs (AMD EPYC).", "relaxation of the lowest candidates by B3LYP-D4 in C-PCM water, in PySCF, 4 runs (19 to 31 atoms): 153 to 589 s each on 8 vCPUs (AMD EPYC).", "vibrations by B3LYP-D4 in C-PCM water, in PySCF, 6 runs (31 atoms): 481 to 1,694 s each on 32 vCPUs (AMD EPYC, Intel Xeon).", "search by a learned potential (OrbMol-v2) plus a model of solvation, 3 runs (12 to 19 atoms): 36 to 287 s each on 16 vCPUs (AMD EPYC).", "vibrations by B3LYP-D4 in C-PCM water, in PySCF (19 atoms): 228 s on 16 vCPUs (AMD EPYC).", "relaxation of the lowest candidates by B3LYP-D4 in C-PCM water, in PySCF, 4 runs (3 to 14 atoms): 17 to 429 s each on 4 vCPUs (AMD EPYC, Intel Xeon).", "vibrations by B3LYP-D4 in C-PCM water, in PySCF, 4 runs (3 to 14 atoms): 7 to 440 s each on 4 vCPUs (AMD EPYC, Intel Xeon).", "search by a learned potential (OrbMol-v2) plus a model of solvation, 2 runs (3 to 8 atoms): 10 to 21 s each on 4 vCPUs (AMD EPYC, Intel Xeon).", "def2-TZVPD single points in PySCF, in four functionals in SMD water, and in ωB97M-V also in C-PCM and a vacuum, 11 runs (3 to 31 atoms): 18 to 1,118 s each on 4 vCPUs (AMD EPYC, Intel Xeon)."]}